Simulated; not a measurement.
{"formula": "Sc4Ir3Zn", "space_group": "R-3m", "property": "surface energy and work function", "of": {"face": "(0 1 -1 2)", "termination": "half a plane of Ir, with 2 Sc at 0.93 Å beneath it as cut"}, "method": {"name": "r²SCAN on a slab", "program": "dft", "known_error": "In our r²SCAN tests, work functions were 0.2 eV too low on average and up to 0.7 (37 faces of 16 crystals), and five elements' mean surface energies within 21% of measurement; compounds' are untested."}, "notes": ["The surface stress is rough: in our test on one face of a metal, it went from 0.8 to 1.9 N/m with the mesh and the thickness.", "The cut leaves half of one plane on each side, and a face that ends in a whole plane can have very different values.", "The cut breaks 27.5 Sc–Ir (2.78 to 2.82 Å), 16.5 Sc–Sc (3.20 to 3.29 Å), 11.0 Ir–Ir (3.25 Å), 5.5 Ir–Zn (3.22 Å) and 5.5 Sc–Zn (2.81 Å) bonds per nm², for the two new faces together.", "The slab is bare and stoichiometric. A learned potential (PET-OMat) chose its cut and starting positions, from which r²SCAN relaxed it. A reconstruction may have been missed, and no other thickness was tried.", "The values leave out spin–orbit coupling."], "caution": "The crystal's structure or ground state is in some doubt; see the notes after the results.", "structure": {"cell": {"a": 4.565, "c": 22.512}, "sites": [["Sc", "6c", 0, 0, 0.1231], ["Sc", "6c", 0, 0, 0.3735], ["Ir", "3a", 0, 0, 0], ["Ir", "6c", 0, 0, 0.2489], ["Zn", "3b", 0, 0, 0.5]], "relaxed_in": "r²SCAN", "starting_structure": "a guess, made by putting other elements into another crystal's structure, and relaxing or resizing it with learned potentials", "slab": {"atoms": 24, "thickness_A": 11.2, "surface_cell": {"a": 4.57, "b": 7.95, "gamma": 90.0}}}, "values": {"surface_energy_J_per_m2": 1.91, "work_function_eV": 3.65, "tensile_surface_stress_averaged_over_directions_N_per_m": 1.9, "outer_atoms_move_out_from_slab_middle_A": {"Ir": -0.39}}, "ground_state": {"method": "r²SCAN", "program": "dft", "energy_above_hull_meV_per_atom": 0, "magnetic_order": "none"}, "notes_on_the_results": {"notes": ["Another cut of this face gives 1.91 J/m², as the mean of its two sides.", "Another cut of this face gives 1.85 J/m², as the mean of its two sides.", "The remaining notes are on the crystal's structure and ground state.", "Learned potentials relaxed some other structures of this formula and put them higher, and DFT didn't calculate them, so one may still be lower."]}, "run_times": {"this_property": ["The learned potential PET-OMat, first guess at the structure, which DFT may not use (8 atoms): 10 s on 4 vCPUs (AMD EPYC).", "The learned potential PET-OMat, screening and relaxations of candidate slabs, 3 runs (at most 112 atoms): from 41 s (1 face) to 3.8 min (15 faces) on 16 vCPUs, summing to 5.6 min.", "r²SCAN relaxation in a fixed cell, 7 runs (cell with vacuum): from 18 s (16 atoms, 64 k-points, 5 steps) to 6.1 min (48 atoms, 20 k-points, 7 steps) on 16 vCPUs (Intel Xeon), summing to 15 min.", "r²SCAN single point, 3 runs: from 78 s (16 atoms, 144 k-points, cell with vacuum) to 3.3 min (8 atoms, 1,428 k-points) on 4 vCPUs (Intel Xeon), summing to 6.3 min.", "r²SCAN single point, 10 runs: from 45 s (8 atoms, 1,512 k-points) to 6.2 min (48 atoms, 42 k-points, cell with vacuum) on 16 vCPUs (Intel Xeon), summing to 21 min.", "Together these used 12 vCPU-hours.", "These runs were for 7 cuts of its faces together."]}}